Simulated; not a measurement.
{"step": "Rh(Me-amd)(CO)* → Rh(CO)* + Me-amd*", "abbreviations": {"Me-amd": "N,N'-dimethylacetamidinate, C4H9N2"}, "face": "Rh(111)", "about": "Part of a network of reactions for the thermal atomic layer deposition of Rh on itself. The slab was cut from the crystal at rev-vdW-DF2's lattice (a = 3.811 Å), and is 6.6 Å thick, with its lowest 50% of atoms held. In rev-vdW-DF2's tests of this slab with Cl, CO and an adatom, a finer k-mesh than the energies' moved an energy of adsorption by up to 0.01 eV (0.6%), a wider cell (where the site was the same) by 0.04 eV (2.1%), and more held layers by 0.06 eV (3.0%), where the percentages are of those energies' mean size. The clean slab has no moment in rev-vdW-DF2, but r²SCAN+rVV10 has a magnetic state that is 3 meV an atom lower, which isn't used.", "method": "Plane-wave PAW DFT in our DFT code. rev-vdW-DF2 made the structures and vibrations, from starts that learned potentials proposed, and r²SCAN+rVV10, optB88-vdW and RPBE are single points on those structures. optB88-vdW is close kin to rev-vdW-DF2, so their agreement shows little, and RPBE has no dispersion, so it binds large fragments too weakly. A star marks what is adsorbed. Each fragment is alone in its cell on a clean face, where a film that grows is crowded and rough. Energies are electronic, with no zero-point energy unless they say so. The slab is Rh64, with its lowest 32 atoms held, in a cell of 1.01 nm² by 25 Å, with a dipole correction. Its k-mesh is 2×2 shifted for structures and 3×3 shifted for energies, which are extrapolated from a Gaussian smearing of 0.2 eV. Each energy had a search for lower electronic states. rev-vdW-DF2's also tested for a magnet, and the other methods have spin only where it found one. Wavenumbers are with the slab held still, so by the reduced mass the stretch of a bond to one of its atoms is too low, by up to about half where that atom is much the lighter. Reactants and products are each at their lowest found, and apart, from runs that aren't among those timed here. Atoms count as bonded within 1.22 times the sum of their covalent radii plus 0.1 Å, and hollows of different stacking aren't told apart.", "search": "The learned potential PET-MAD began 32 scans, and refined the lowest, which it also tried at 24 other places. Another learned potential climbed from 32 copies of the lowest tops. DFT tried 2 of the lowest paths, and a lower one may exist. Moves between sites and conformers are taken to be faster than the step. One calculator jumped between all these structures, which is the likely cause of any warning on its trajectory's energy.", "known_errors": ["Against 15 barriers of small molecules on Ru, Rh, Ir and NiAl, derived from measurements (three are those of functionals that match molecular beams, one of them RPBE), the mean absolute error was 0.41 eV (46% of the mean size) in rev-vdW-DF2, 0.50 (55%) in r²SCAN+rVV10, 0.35 (39%) in optB88-vdW and 0.16 (18%) in RPBE. On average rev-vdW-DF2 put the 7 from the gas 0.56 eV (77%) too low, the 5 splittings on the surface 0.29 eV (31%) too low and the 3 recombinations 0.28 eV (22%) too high. In rev-vdW-DF2, 29 differences between them of over 0.2 eV (0.87 on average) were 58% off, and 86% had the right sign. So rev-vdW-DF2 missed our pass mark (0.2 eV and 25%, with differences under 50% off and 85% right in sign). RPBE met it. Trends between faces are barely tested. No measured case had a halogen, a precursor or a large ligand, or was on Mo or a silicide.", "In all 26 whole reactions that were checked against tabulated enthalpies (of metal halides, carbonyls and RuO₄), all four methods put the way from the gaseous precursor to the film too far uphill, by a mean 1.6 to 1.9 eV a molecule (47% to 57% of the mean size). Their spread doesn't show this error, and how it's shared among the steps is unknown.", "A random 162 steps were searched again on PET-MAD alone, about three times as hard and from another seed. In rev-vdW-DF2 its top was over 0.1 eV lower (about 14% of a typical barrier) in 24, and that much higher in 11. Only 10 of the lower ones were converged saddles that lead to the products, and those were at most 0.5 eV lower.", "As a test of the program alone, VASP made r²SCAN+rVV10 single points on the same structures for 1099 steps of smaller fragments without spin. Its barriers differed from our DFT code's by a mean 0.004 eV (0.6% of their mean size), and by at most 0.03."], "outcome": "The top is a saddle that was converged on DFT's forces, with a negative curvature along its mode. DFT relaxations from its two sides gave the structures before and after it. Those could stop at 0.05 eV/Å, so either may be a shelf and no true minimum.", "top_above_the_reactants_eV": {"rev-vdW-DF2": 0.59, "r²SCAN+rVV10": 0.62, "optB88-vdW": 0.58, "RPBE": 0.52, "range": "0.10 eV, 17% of their mean size (0.04 eV without RPBE)"}, "reaction_energy_eV": {"rev-vdW-DF2": 0.49, "r²SCAN+rVV10": 0.54, "optB88-vdW": 0.5, "RPBE": 0.28, "range": "0.26 eV, 57% of their mean size (0.05 eV without RPBE)", "signs": "agree"}, "rates": {"about": "By transition-state theory, at kT/h over the highest in free energy of the top and the two sides, with no tunnelling, diffusion or count of equivalent paths. Where two fragments meet, a constant is per site, and is to be multiplied by both coverages. The adsorbate's atoms vibrate harmonically on a rigid slab, with imaginary modes and those under 50 cm⁻¹ raised to that, which understates the entropy of what is loosely bound.", "°C": [200, 300, 400], "forward": {"rev-vdW-DF2_zero_point_change_to_the_top_eV": -0.02, "rev-vdW-DF2_prefactor_over_the_top_at_300_°C_per_s": "1.4e+13", "log10_rate_constant_per_s": {"rev-vdW-DF2": [7.1, 8.2, 8.9], "r²SCAN+rVV10": [6.7, 7.9, 8.7], "optB88-vdW": [7.1, 8.2, 9.0], "RPBE": [7.8, 8.8, 9.4], "range": [1.1, 0.9, 0.7], "range_without_RPBE": [0.4, 0.3, 0.3]}}, "backward": {"rev-vdW-DF2_zero_point_change_to_the_top_eV": -0.01, "rev-vdW-DF2_prefactor_over_the_top_at_300_°C_per_s": "3.0e+12", "log10_rate_constant_per_s": {"rev-vdW-DF2": [11.6, 11.7, 11.9], "r²SCAN+rVV10": [11.8, 11.9, 12.0], "optB88-vdW": [11.7, 11.9, 12.0], "RPBE": [10.0, 10.5, 10.8], "range": [1.8, 1.4, 1.2], "range_without_RPBE": [0.2, 0.2, 0.1]}}}, "in_rev-vdW-DF2": {"apart": {"Rh(Me-amd)(CO)*": "Rh to 3 Rh; N to 1 Rh (×2); C to 1 Rh", "Rh(CO)*": "Rh to 3 Rh; C to 1 Rh", "Me-amd*": "N to 1 Rh (×2)"}, "along_the_path": {"before": {"eV_against_the_top_on_the_structures_mesh": -0.53, "parting_Rh1–N12_Å": 2.19, "bonded": "Rh to 3 Rh; N to 1 Rh (×2); C to 1 Rh"}, "top": {"eV_against_the_top_on_the_structures_mesh": 0.0, "parting_Rh1–N12_Å": 3.58, "bonded": "Rh to 3 Rh; N to 1 Rh (×2); C to 1 Rh"}, "after": {"eV_against_the_top_on_the_structures_mesh": -0.12, "parting_Rh1–N12_Å": 4.13, "bonded": "Rh to 3 Rh; N to 1 Rh; N to 2 Rh; C to 1 Rh"}}, "at_the_top": {"bonds_to_the_slab_Å": {"Rh1–Rh(s)": [2.52, 2.52, 2.68], "N6–Rh(s)": [2.03], "N12–Rh(s)": [2.07], "C17–Rh(s)": [1.97]}, "own_bonds_Å": {"C2–N6": 1.46, "N6–C7": 1.33, "C7–C8": 1.51, "C7–N12": 1.35, "N12–C13": 1.47, "Rh1–C17": 1.94, "C17–O18": 1.19}, "bader_charge_e": -0.44, "bader_charges_e": {"Rh1": 0.11, "C2": 0.32, "N6": -1.06, "C7": 1.01, "C8": 0.02, "N12": -1.04, "C13": 0.31, "C17": 0.8, "O18": -1.11}, "work_function_eV": {"clean": 5.43, "with_it": 4.17}, "d_band_centre_of_the_bonded_atoms_when_clean_eV": -1.77, "largest_move_of_a_slab_atom_Å": 0.18, "wavenumbers_cm-1": "83i 39 49 64 77 88 92 105 160 172 181 206 230 233 250 275 367 386 403 434 485 518 522 618 809 954 999 1015 1062 1072 1091 1121 1132 1331 1355 1369 1389 1405 1412 1416 1425 1437 1455 1484 1743 2876 2891 2933 2944 2953 2961 2972 3020 3077", "structure_Å": "Rh1 0.00 0.00 2.06; C2 -4.14 2.06 2.90; H3 -3.58 2.10 3.84; H4 -5.22 2.12 3.10; H5 -3.86 2.95 2.31; N6 -3.81 0.87 2.12; C7 -3.72 -0.31 2.73; C8 -4.13 -0.46 4.17; H9 -4.74 -1.37 4.30; H10 -4.73 0.39 4.51; H11 -3.26 -0.56 4.83; N12 -3.29 -1.40 2.05; C13 -3.20 -2.66 2.81; H14 -4.19 -3.03 3.11; H15 -2.74 -3.43 2.17; H16 -2.56 -2.55 3.70; C17 1.74 0.85 2.14; O18 2.44 1.11 3.07; Rh(s) 0.28 -1.45 0.02; Rh(s) -1.09 0.97 0.01; Rh(s) 1.65 0.95 0.17; Rh(s) -3.78 0.97 0.09; Rh(s) -2.45 -1.37 0.16"}}, "run_times": ["a search for a fragment's poses with the learned potential PET-MAD (82 atoms): 786 s on 16 vCPUs (Intel Xeon).", "a search for a step's saddles with the learned potential PET-MAD (82 atoms): 1,253 s on 16 vCPUs (Intel Xeon).", "rev-vdW-DF2 search for a saddle and its ends in our DFT code, with the learned potential PET-MAD choosing the steps (82 atoms): 810 s on 16 vCPUs (Intel Xeon).", "rev-vdW-DF2 relaxation of a slab in our DFT code (64 atoms): 27 s on 16 vCPUs (AMD EPYC).", "rev-vdW-DF2 single point on a slab in our DFT code, with a search for lower electronic states, 3 runs (64 to 82 atoms): 18 to 304 s each on 16 vCPUs (AMD EPYC).", "r²SCAN+rVV10 single point on a slab in our DFT code, with a search for lower electronic states, 2 runs (64 to 82 atoms): 101 to 510 s each on 16 vCPUs (AMD EPYC, Intel Xeon).", "optB88-vdW single point on a slab in our DFT code, with a search for lower electronic states, 2 runs (64 to 82 atoms): 40 to 43 s each on 16 vCPUs (AMD EPYC).", "RPBE single point on a slab in our DFT code, with a search for lower electronic states, 2 runs (64 to 82 atoms): 29 to 58 s each on 16 vCPUs (AMD EPYC).", "searches for saddles and their ends with a learned potential, and not DFT (82 atoms): 24 s on one shared H100.", "rev-vdW-DF2 force constants of an adsorbate by finite differences in our DFT code, 3 runs (82 atoms): 573 to 2,360 s each on 16 vCPUs (AMD EPYC, Intel Xeon)."]}